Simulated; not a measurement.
{"formula": "Ce3Pb2Sn5", "space_group": "Cmmm", "property": "Mössbauer parameters", "of": {"nucleus": "119Sn"}, "method": {"name": "r²SCAN", "program": "dft", "known_error": "In our tests its isomer shifts missed 27 measured ones by 0.12 mm/s on average, and its splittings were typically a quarter off, and too large for tin(II)."}, "notes": ["The parameters are for atoms at rest. Velocities are for the γ ray of 23.87 keV. The splitting has the sign of eQVzz, for the excited level's tabulated quadrupole moment Q of −132 mb (Stone, IAEA, INDC(NDS)-0833, 2021). A site's number counts its element's sites in the structure's order.", "The hyperfine field rests on the calculated magnetic order, leaves out its orbital and dipolar parts, and isn't given as a value. At Sb in Pd₂MnSb it was 15% too large (Phys. Rev. C 13, OSTI 7362589).", "The isomer shift is against CaSnO₃ or SnO₂, from the density at the nucleus by a straight line that is fitted to the measured shifts of 27 sites. How well it ranks similar crystals hasn't been tested.", "Spin–orbit coupling is left out, which can move the gradients at and beside Ce, Pb and Sn. In our tests it moved some heavy elements' by next to nothing, and Bi's in Bi₂Se₃ by over half.", "The gradients are those of the magnetic state, whose order, uneven filling of the orbitals or slight distortion can give a site a gradient or an asymmetry that the structure's symmetry forbids.", "The remaining notes are on the crystal's structure and ground state.", "r²SCAN leaves the 4f electron of trivalent Ce at the Fermi level, which can make an insulator a metal. A partly filled 4f shell has several states in r²SCAN, and a calculation can end in one that is up to 0.1 eV per atom above the lowest.", "r²SCAN can give a metal moments that are too large, or that the real one lacks, and can choose the wrong order."], "caution": "The crystal's structure or ground state is in some doubt; see the notes after the results.", "values": {"sites": {"Sn1": {"isomer_shift_mm_per_s": 2.48, "quadrupole_splitting_mm_per_s": -1.64, "Vzz_1e21_V_per_m2": 19.8, "asymmetry": 0.05, "Vzz_axis": "along b", "contact_hyperfine_field_T": null}, "Sn2": {"isomer_shift_mm_per_s": 2.35, "quadrupole_splitting_mm_per_s": -1.75, "Vzz_1e21_V_per_m2": 20.4, "asymmetry": 0.45, "Vzz_axis": "along c", "contact_hyperfine_field_T": null}, "Sn3": {"isomer_shift_mm_per_s": 2.2, "quadrupole_splitting_mm_per_s": 1.74, "Vzz_1e21_V_per_m2": -19.4, "asymmetry": 0.71, "Vzz_axis": "along c", "contact_hyperfine_field_T": null}}, "mean_isomer_shift_mm_per_s": 2.32}, "structure": {"cell": {"a": 4.539, "b": 26.238, "c": 4.762}, "sites": [["Ce", "2a", 0, 0, 0], ["Ce", "4i", 0, 0.1856, 0], ["Pb", "4j", 0, 0.0961, 0.5], ["Sn", "2c", 0.5, 0, 0.5], ["Sn", "4i", 0, 0.4068, 0], ["Sn", "4j", 0, 0.2878, 0.5]], "relaxed_in": "r²SCAN", "starting_structure": "a calculated one from the Open Quantum Materials Database"}, "ground_state": {"method": "r²SCAN", "program": "dft", "energy_above_hull_meV_per_atom": 6, "magnetic_order": "ferromagnetic", "kind_of_order_is_decided_in_this_method": false}, "notes_on_the_results": {"notes": ["At Sn1 the calculation gives a contact hyperfine field of −14.1 T, counted as positive along the crystal's net spin moment.", "At Sn2 the calculation gives a contact hyperfine field of −8.4 T, counted as positive along the crystal's net spin moment.", "At Sn3 the calculation gives a contact hyperfine field of −6.9 T, counted as positive along the crystal's net spin moment.", "By Löwdin's projections, Sn1's valence shell holds 1.50 s and 2.46 p electrons, of which the p orbital along the axis of Vzz holds 0.69 electrons, and the two across it 0.89 each on average; Sn2's valence shell holds 1.48 s and 2.56 p electrons, of which the p orbital along the axis of Vzz holds 0.71 electrons, and the two across it 0.92 each on average; Sn3's valence shell holds 1.45 s and 2.72 p electrons, of which the p orbital along the axis of Vzz holds 1.08 electrons, and the two across it 0.82 each on average. These counts move charge from anions to cations, so they compare only between sites with like neighbours, and to about 0.03 electron. In our tests such counts followed large changes of a gradient, but not always those of about 10%. In a few test crystals an s electron was worth about +3.6 mm/s of shift, and a p electron −0.4.", "The remaining notes are on the crystal's structure and ground state.", "The magnetic order is undecided, since the lowest states are too close to rank with confidence."]}, "run_times": {"this_property": ["r²SCAN single point with electric field gradients, 2 runs (10 atoms, spin-polarised): 2.7 min (1,440 k-points) and 3.7 min (720 k-points) on 16 vCPUs.", "r²SCAN single point (10 atoms, 480 k-points, spin-polarised): 3.9 min on 16 vCPUs (Intel Xeon).", "Together these used 2.8 vCPU-hours."]}}